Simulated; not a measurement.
{"formula": "Tm2O3", "space_group": "Ia-3", "property": "lattice thermal conductivity", "of": {"temperature_K": 300}, "method": {"name": "the phonons' Boltzmann equation with three-phonon, four-phonon and isotope scattering, and wave-like tunnelling between branches, on forces from r²SCAN", "program": "Our DFT code, phono3py 4.13 and FourPhonon 1.3, with our own scripts for the force constants", "known_error": "In our test of r²SCAN near 300 K on 44 crystals that are bonded in three dimensions, it lay typically 13% above single crystals' measured values and 50% above polycrystals', and one in ten was off by a factor of 2."}, "notes": ["The conductivity is a mean over directions, for the perfect lattice as it is at 0 K, whether or not that survives to this temperature.", "The force constants were fitted to the forces in 36 randomly displaced supercells, with Born charges found by perturbation theory in our DFT code with r²SCAN.", "The strongest bonds set the cubic forces' share, which says little of a loosely held atom.", "The carriers' medians are weighted by the heat that each mode carries, and that of the free path needn't be the product of the other two. These medians follow whichever modes still carry the heat, so more scattering can raise them.", "Branches are counted from the lowest at each wavevector.", "The phonons' mesh has 125 wavevectors, and a listed mode's share of the heat is that of all its equivalent wavevectors together. The modes nearest Γ also stand for the longer waves that the mesh misses, so their shares, and those of the lowest frequencies, depend on the mesh.", "Tunnelling between branches is in the conductivity, and is left out of the shares of the heat and of the medians.", "The 4f levels of Tm, which scatter phonons and hold heat in a real crystal, are left out.", "An element's sites are numbered in the order in which the structure lists them.", "Wavevectors q are in the reciprocal axes of the conventional cell.", "Our tests of these vibrations against measurement had no crystal with a partly filled 4f shell in the core.", "The remaining notes are on the crystal's structure and ground state.", "Tm is calculated as trivalent, with its 4f electrons held in the core, so their moment and levels are left out. Its PAW file is pslibrary's, regenerated with an added f projector that was set by agreement with VASP.", "Tm's empty 4f level may really lie below the conduction band, and narrow the gap.", "The gap in r²SCAN is usually too narrow, unless a real 4f level lies inside it."], "caution": "The crystal's structure or ground state is in some doubt; see the notes after the results.", "structure": {"cell": {"a": 10.385}, "sites": [["Tm", "8a", 0, 0, 0], ["Tm", "24d", 0.2833, 0, 0.25], ["O", "48e", 0.0979, 0.1412, 0.6299]], "relaxed_in": "r²SCAN", "starting_structure": "a measured one from the Crystallography Open Database"}, "values": {"conductivity_W_per_m_K": 14, "isotopically_pure_conductivity_W_per_m_K": 14, "conductivity_in_100_nm_grains_W_per_m_K": 6.5, "frequency_below_which_heat_is_carried_in_100_nm_grains_cm-1": {"50%": 74, "90%": 150}, "percent_of_heat_by_the_lowest_three_branches_in_100_nm_grains": 49, "lattice_thermal_diffusivity_mm2_per_s": 6.1, "isochoric_heat_capacity_MJ_per_m3_K": 2.38, "heat_carriers": {"median_free_path_nm": 170, "median_speed_km_per_s": 2.6, "median_lifetime_ps": 52, "percent_of_heat_capacity_that_carries_half_the_heat": 0.59}, "frequency_below_which_heat_is_carried_cm-1": {"50%": 48, "90%": 119}, "percent_of_heat_by_frequency_cm-1": {"0 to 40": 26, "40 to 60": 37, "60 to 80": 12, "80 to 100": 11, "100 to 120": 4, "120 to 140": 3, "140 to 160": 3, "over 160": 3}, "percent_of_heat_by_branch": {"1": 30, "2": 21, "3": 22, "4": 1, "5": 6, "6": 1, "7 to 120": 19}, "modes_that_carry_the_most_heat": [{"branch": 3, "at": "q = (1/5, 1/5, 0)", "equivalent_wavevectors": 12, "frequency_cm-1": 49, "speed_km_per_s": 5.2, "lifetime_ps": 60, "percent_of_heat": 14.9}, {"branch": 1, "at": "q = (1/5, 1/5, 0)", "equivalent_wavevectors": 12, "frequency_cm-1": 24, "speed_km_per_s": 2.5, "lifetime_ps": 240, "percent_of_heat": 14.1}, {"branch": 2, "at": "q = (1/5, 1/5, 0)", "equivalent_wavevectors": 12, "frequency_cm-1": 27, "speed_km_per_s": 3.0, "lifetime_ps": 96, "percent_of_heat": 8.2}, {"branch": 1, "at": "q = (2/5, 1/5, 1/5)", "equivalent_wavevectors": 24, "frequency_cm-1": 42, "speed_km_per_s": 2.6, "lifetime_ps": 64, "percent_of_heat": 6.1}, {"branch": 5, "at": "q = (2/5, 1/5, 1/5)", "equivalent_wavevectors": 24, "frequency_cm-1": 82, "speed_km_per_s": 4.1, "lifetime_ps": 22, "percent_of_heat": 5.2}, {"branch": 3, "at": "q = (2/5, 0, 0)", "equivalent_wavevectors": 6, "frequency_cm-1": 66, "speed_km_per_s": 5.0, "lifetime_ps": 52, "percent_of_heat": 4.9}, {"branch": 2, "at": "q = (2/5, 1/5, 1/5)", "equivalent_wavevectors": 24, "frequency_cm-1": 43, "speed_km_per_s": 2.5, "lifetime_ps": 50, "percent_of_heat": 4.5}, {"branch": 1, "at": "q = (2/5, 2/5, 0)", "equivalent_wavevectors": 12, "frequency_cm-1": 46, "speed_km_per_s": 2.3, "lifetime_ps": 68, "percent_of_heat": 2.3}], "heat_capacity_weighted_anharmonic_linewidth_percent_of_frequency": 1.2, "cubic_forces_at_classical_thermal_displacements_percent_of_harmonic": 14, "four_phonon_percent_of_heat_carrying_phonons_scattering": 2, "tunnelling_percent_of_conductivity": 5}, "measured": ["Measured: thermal conductivity 9.64 W/(m K) (300 K)."], "ground_state": {"method": "r²SCAN", "program": "our DFT code", "energy_above_hull_meV_per_atom": 0, "magnetic_order_without_4f_moments": "none"}, "notes_on_the_results": {"notes": ["The conductivity would be 2% higher without four-phonon scattering, and 1% higher in the relaxation-time approximation.", "Our own correction for the longest sound waves, which phono3py's mesh samples poorly, gives 19% of the conductivity.", "The grains' walls are taken to scatter every phonon. The conductivity in grains includes 0.79 W/(m K) of tunnelling, which was calculated again with the walls' scattering added to the modes' widths.", "Tunnelling isn't calculated again for the mean values without four-phonon scattering and with one isotope of each element, but is held at 0.79 W/(m K).", "By the fitted force constants, the lowest optical mode at Γ is 85 cm⁻¹, with 96% of its kinetic energy on Tm (70% on Tm1 and 26% on Tm2); and the lowest mode of the waves that double the cell, at N, is 56 cm⁻¹, moving the atoms mostly across the wavevector, with 90% of its kinetic energy on Tm (65% on Tm2 and 26% on Tm1). A mode can be low because its atoms are heavy, so these shares needn't show which atom is held most loosely.", "A separate calculation of its harmonic spectrum, by frozen waves, found no imaginary mode at its own wavevectors.", "The remaining notes are on the crystal's structure and ground state.", "Learned potentials relaxed some other structures of this formula and put them higher, and DFT didn't calculate them, so one may still be lower."]}, "run_times": {"this_property": ["Drawing of randomly displaced supercells: 3 s on 4 vCPUs (AMD EPYC).", "Our DFT code, r²SCAN single point, 40 runs: from 16 s (120 atoms, 4 k-points) to 64 s (200 atoms, 4 k-points) on 16 vCPUs (AMD EPYC), summing to 22 min.", "Our DFT code, r²SCAN DFPT permittivity and Born charges with their ground state (40 atoms, 3×3×3 k-mesh): 1.8 min on 16 vCPUs (AMD EPYC).", "phono3py and FourPhonon, phonon Boltzmann transport with three-phonon scattering and randomly sampled four-phonon processes, after a fit of force constants to given forces (40 atoms, 125 three-phonon q-points): 3.2 min on 16 vCPUs (AMD EPYC).", "Together these used 7.2 vCPU-hours."]}}